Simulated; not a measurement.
{"formula": "W2TeSe3", "space_group": "P-6m2", "property": "electric field gradients and quadrupole couplings", "method": {"name": "r²SCAN+rVV10", "program": "dft", "known_error": "In our tests on 74 crystals, 83 quadrupole couplings of various elements lay typically 10% from the measured ones, and within 25% four times in five, though small ones can be far off."}, "notes": ["The gradients are for atoms at rest. Vzz is the tensor's principal value of largest size. A site's number counts its element's sites in the structure's order.", "Spin–orbit coupling is left out, which can move the gradients at and beside W and Te. In our tests it moved some heavy elements' by next to nothing, and Bi's in Bi₂Se₃ by over half.", "We haven't compared a gradient at W1, W2 and W3 with measurement, so the known error doesn't cover it.", "The remaining notes are on the crystal's structure and ground state.", "Without spin–orbit coupling, a narrow gap in r²SCAN+rVV10 of a compound of Sb, Te, Hg or Tl can be too wide as well as too narrow.", "With spin–orbit coupling a gap in r²SCAN+rVV10 is usually too narrow, so it needn't be nearer the real one than the gap without."], "structure": {"cell": {"a": 3.355, "c": 26.867}, "sites": [["W", "1a", 0, 0, 0], ["W", "1b", 0, 0, 0.5], ["W", "2h", "1/3", "2/3", 0.2429], ["Te", "2h", "1/3", "2/3", 0.4302], ["Se", "2g", 0, 0, 0.1816], ["Se", "2g", 0, 0, 0.3042], ["Se", "2h", "1/3", "2/3", 0.0613]], "relaxed_in": "r²SCAN+rVV10", "starting_structure": "a calculated one from the Alexandria database"}, "values": {"sites": {"W1": {"Vzz_1e21_V_per_m2": -19.0, "asymmetry": 0.0}, "W2": {"Vzz_1e21_V_per_m2": -10.8, "asymmetry": 0.0}, "W3": {"Vzz_1e21_V_per_m2": -19.0, "asymmetry": 0.0}, "Te": {"Vzz_1e21_V_per_m2": -14.4, "asymmetry": 0.0}, "Se1": {"Vzz_1e21_V_per_m2": -9.41, "asymmetry": 0.0, "Vzz_axis": "along c"}, "Se2": {"Vzz_1e21_V_per_m2": -9.12, "asymmetry": 0.0, "Vzz_axis": "along c"}, "Se3": {"Vzz_1e21_V_per_m2": -9.4, "asymmetry": 0.0, "Vzz_axis": "along c"}}}, "ground_state": {"method": "r²SCAN+rVV10", "program": "dft", "energy_above_hull_meV_per_atom": 33, "magnetic_order": "none"}, "notes_on_the_results": {"notes": ["By Löwdin's projections, Se1's p orbital along the axis of Vzz holds 1.52 electrons, and the two across it 1.38 each on average; Se2's p orbital along the axis of Vzz holds 1.53 electrons, and the two across it 1.39 each on average; Se3's p orbital along the axis of Vzz holds 1.52 electrons, and the two across it 1.38 each on average. These counts move charge from anions to cations, so they compare only between sites with like neighbours, and to about 0.03 electron. In our tests an imbalance of under 0.2 electron followed the gradient poorly."]}, "run_times": {"this_property": ["r²SCAN+rVV10 single point with electric field gradients (12 atoms, 242 k-points): 36 s on 4 vCPUs (AMD EPYC).", "r²SCAN+rVV10 single point (12 atoms, 242 k-points): 56 s on 4 vCPUs (AMD EPYC).", "Together these used 6.1 vCPU-minutes."]}}